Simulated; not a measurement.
{"material": "amorphous Mg₃₉Al₃₇Hf₂₄ oxide", "family": "amorphous high-κ oxides", "design": {"base": "Al", "second": "Mg", "second_percent": 39, "third": "Hf", "third_percent": 24, "fourth": null, "fourth_percent": 0, "nitrogen": 0}, "nominal_atomic_percent": {"Al": 15.26, "Hf": 9.9, "Mg": 16.08, "O": 58.76}, "method": "One cell of this glass, which learned potentials quenched from the melt and DFT then relaxed. One cell's values scatter about the glass's. Springs kept the hot anions from pairing. So fast a quench leaves more disorder than a real glass has, and the composition may really crystallise or unmix. VASP then calculated the cells in r²SCAN+rVV10 at one k-point, without spin. A cell counts as relaxed if no force is over 0.15 eV/Å. A learned potential proposes how the ions follow a strain or a field, and directions in which it slides are pinned. That can leave one cell's modulus a fifth too high. The moduli are Voigt's averages, an upper bound. Neighbours are counted within 1.32 times the cation's usual distance to its three nearest anions, and their means are over the cations. The mean bond length averages each kind of bond's median. The formation energy is from the elements' crystals and molecules, whose runs had their own cutoff and k-meshes, with no correction. The electrons' responses are plain r²SCAN's. The spectrum is of independent electrons on a finer mesh, with the empty bands raised by HSE06's shift. Tauc's line is fitted where α is 30,000 to 200,000 per cm, and no gap is given where it ends well below the cells' lowest transitions. The index is at 633 nm, from ε∞ in a finite field, with that spectrum's dispersion.", "check_against_measurements": {"summary": "Against measurements on dense films and bulk glasses of oxides and oxynitrides, this method's mean error, and its root-mean-square error in a change, were: density 1% low and 5% (45 cases); Young's modulus 18% low and 21% (29 cases); index 1% high and 3% (34 cases); dielectric constant κ 3% low and 37% (76 cases); Tauc gap 13% low and 23% (31 cases, and 1 with no value). Over amorphous materials of all sorts, they were 1% high and 2% for 50 bond lengths, and 1% high and 13% for 53 coordination numbers. No formation energy or thermal conductivity was compared.", "properties": {"density": {"bar": "met", "least_change_taken_as_resolved": "12%"}, "Young's modulus": {"bar": "missed, with an error in a change of 21% (23% among films), against a bar of 11% and 64% for predicting no change", "least_change_taken_as_resolved": "26%"}, "refractive index": {"bar": "missed, with an error in a change of 4.1% among films, against a bar of 3.5% and 19% for predicting no change", "least_change_taken_as_resolved": "7%"}, "dielectric constant κ": {"bar": "missed, with an error in a change of 37% (45% among films), against a bar of 15% and 90% for predicting no change", "least_change_taken_as_resolved": "57%"}, "Tauc gap": {"bar": "missed, with an error in a change of 23%, against a bar of 9% and 39% for predicting no change", "least_change_taken_as_resolved": "26%"}, "mean bond length": {"bar": "missed, with an error in a change of 2.7% among films, against a bar of 2% and 22% for predicting no change", "least_change_taken_as_resolved": "4%"}, "mean coordination number": {"bar": "missed, with an error in a change of 13% (15% among films), against a bar of 10% and 69% for predicting no change", "least_change_taken_as_resolved": "17%"}}}, "atoms_in_the_cell": {"Al": 16, "Hf": 10, "Mg": 16, "O": 60}, "density_g_per_cm3": 5.222, "youngs_modulus_gpa": 155.562, "mean_coordination": 5.286, "mean_bond_length_angstrom": 1.984, "formation_energy_ev_per_atom": -3.27, "static_dielectric_constant": 11.891, "refractive_index": 1.813, "tauc_gap_ev": 5.557, "bulk_modulus_gpa": 115.034, "shear_modulus_gpa": 61.023, "electronic_dielectric_constant": 3.218, "hse06_gap_between_levels_at_gamma_ev": 5.264, "failures": [], "structure_from_the_learned_potential": {"cubic_cell_side_angstrom": 10.423, "positions_angstrom": {"Al": [[10.008, 5.011, 4.836], [5.082, 8.951, 8.089], [6.206, 4.265, 6.861], [9.315, 8.431, 4.595], [3.482, 5.498, 5.136], [2.235, 3.592, 3.609], [3.541, 2.71, 1.107], [4.166, 5.927, 8.025], [6.78, 7.289, 9.676], [6.672, 2.304, 1.825], [8.272, 9.393, 9.695], [0.791, 0.428, 4.154], [1.233, 5.405, 8.003], [9.232, 0.501, 6.625], [3.907, 8.896, 0.549], [5.794, 0.28, 10.299]], "Hf": [[6.965, 6.608, 5.144], [2.087, 8.082, 3.105], [0.923, 0.059, 0.539], [6.019, 8.159, 2.546], [4.105, 9.437, 5.211], [8.73, 4.882, 0.106], [3.217, 5.745, 0.696], [0.803, 3.151, 10.088], [1.596, 2.646, 6.518], [8.196, 1.898, 9.292]], "Mg": [[9.001, 7.84, 1.897], [8.678, 0.089, 2.046], [1.992, 7.568, 6.581], [9.774, 2.7, 3.083], [7.335, 2.489, 4.553], [8.954, 6.988, 7.263], [3.99, 0.347, 2.568], [9.055, 3.658, 6.953], [5.342, 4.854, 2.628], [6.194, 1.459, 7.08], [4.561, 2.503, 4.438], [2.604, 10.197, 8.247], [6.939, 9.762, 5.318], [0.54, 5.284, 1.811], [0.209, 7.643, 9.535], [5.89, 3.793, 9.709]], "O": [[6.95, 5.546, 9.912], [4.134, 9.773, 9.453], [4.099, 8.597, 3.244], [0.151, 0.626, 2.497], [0.781, 4.635, 3.603], [7.615, 0.424, 0.362], [9.242, 6.052, 1.565], [5.277, 9.717, 1.34], [7.422, 3.163, 0.434], [0.272, 4.709, 6.474], [4.971, 0.55, 4.297], [3.417, 8.742, 7.086], [10.148, 1.416, 10.104], [1.009, 2.172, 4.452], [0.485, 7.069, 7.627], [0.311, 5.512, 9.74], [5.106, 1.664, 1.067], [5.235, 5.596, 5.698], [7.206, 7.89, 0.94], [2.112, 4.039, 1.089], [8.864, 3.689, 4.736], [0.111, 8.32, 3.292], [7.374, 3.07, 7.764], [4.527, 7.279, 0.956], [3.215, 2.293, 2.826], [7.951, 8.975, 3.329], [6.071, 1.502, 9.051], [8.005, 1.693, 2.822], [5.805, 8.239, 4.839], [8.547, 7.657, 9.078], [1.311, 9.328, 9.39], [5.006, 4.427, 8.138], [10.091, 9.986, 5.321], [10.169, 1.935, 6.957], [2.555, 9.553, 1.488], [9.169, 6.561, 4.719], [5.812, 2.91, 5.818], [5.993, 3.191, 3.175], [9.983, 3.593, 1.283], [9.408, 3.57, 9.045], [6.499, 6.286, 3.193], [2.558, 7.111, 4.787], [1.764, 6.819, 1.57], [6.492, 9.164, 9.28], [2.262, 9.91, 4.292], [8.684, 0.073, 8.29], [8.127, 8.304, 6.003], [7.768, 0.974, 5.803], [5.525, 10.02, 6.743], [3.512, 5.065, 3.301], [7.63, 5.473, 6.734], [2.823, 5.79, 6.866], [5.368, 7.203, 8.368], [1.739, 3.66, 8.329], [2.301, 1.681, 0.173], [2.879, 6.133, 9.259], [2.984, 3.672, 5.261], [9.633, 9.193, 0.572], [2.627, 1.079, 6.857], [4.613, 4.219, 0.791]]}}, "structure_relaxed_by_dft": {"cubic_cell_side_angstrom": 10.427, "positions_angstrom": {"Al": [[10.011, 5.014, 4.836], [5.078, 8.958, 8.101], [6.209, 4.272, 6.863], [9.316, 8.442, 4.6], [3.489, 5.504, 5.13], [2.236, 3.596, 3.611], [3.542, 2.707, 1.105], [4.165, 5.926, 8.017], [6.769, 7.291, 9.693], [6.673, 2.305, 1.824], [8.273, 9.394, 9.7], [0.795, 0.432, 4.154], [1.251, 5.405, 8.013], [9.239, 0.503, 6.631], [3.906, 8.904, 0.559], [5.796, 0.274, 10.304]], "Hf": [[6.973, 6.615, 5.144], [2.087, 8.093, 3.101], [0.916, 0.057, 0.544], [6.021, 8.172, 2.553], [4.102, 9.439, 5.222], [8.737, 4.888, 0.096], [3.227, 5.747, 0.688], [0.802, 3.15, 10.09], [1.594, 2.653, 6.517], [8.202, 1.896, 9.299]], "Mg": [[8.996, 7.841, 1.907], [8.68, 0.088, 2.044], [1.984, 7.566, 6.575], [9.772, 2.707, 3.075], [7.339, 2.484, 4.554], [8.956, 6.996, 7.275], [3.987, 0.351, 2.581], [9.054, 3.664, 6.959], [5.351, 4.861, 2.624], [6.186, 1.466, 7.089], [4.568, 2.507, 4.438], [2.602, 10.203, 8.258], [6.928, 9.772, 5.328], [0.547, 5.285, 1.806], [0.214, 7.633, 9.543], [5.897, 3.783, 9.702]], "O": [[6.947, 5.548, 9.921], [4.138, 9.785, 9.467], [4.099, 8.604, 3.238], [0.154, 0.617, 2.493], [0.786, 4.641, 3.605], [7.619, 0.422, 0.36], [9.259, 6.062, 1.551], [5.279, 9.724, 1.348], [7.426, 3.165, 0.44], [0.278, 4.702, 6.472], [4.989, 0.546, 4.3], [3.409, 8.744, 7.096], [10.152, 1.415, 10.109], [1.007, 2.178, 4.447], [0.485, 7.066, 7.632], [0.315, 5.507, 9.742], [5.109, 1.664, 1.067], [5.241, 5.6, 5.708], [7.209, 7.9, 0.946], [2.114, 4.044, 1.088], [8.865, 3.692, 4.731], [0.109, 8.33, 3.298], [7.373, 3.07, 7.778], [4.531, 7.279, 0.946], [3.221, 2.296, 2.829], [7.949, 8.982, 3.337], [6.077, 1.501, 9.058], [8.009, 1.691, 2.82], [5.803, 8.243, 4.847], [8.548, 7.654, 9.089], [1.319, 9.316, 9.408], [5.007, 4.427, 8.142], [10.102, 9.992, 5.327], [10.171, 1.942, 6.956], [2.55, 9.561, 1.496], [9.17, 6.566, 4.716], [5.822, 2.915, 5.813], [5.996, 3.195, 3.172], [9.99, 3.596, 1.278], [9.413, 3.572, 9.048], [6.5, 6.294, 3.196], [2.583, 7.125, 4.783], [1.776, 6.82, 1.569], [6.493, 9.167, 9.288], [2.27, 9.926, 4.281], [8.698, 0.067, 8.293], [8.129, 8.309, 6.005], [7.769, 0.975, 5.814], [5.518, 10.029, 6.757], [3.522, 5.066, 3.301], [7.64, 5.469, 6.737], [2.821, 5.792, 6.858], [5.362, 7.206, 8.373], [1.745, 3.654, 8.33], [2.3, 1.68, 0.173], [2.87, 6.12, 9.251], [2.985, 3.676, 5.262], [9.63, 9.201, 0.579], [2.627, 1.076, 6.854], [4.613, 4.212, 0.786]]}}, "run_times": ["melt and quench on the learned potential PET-MAD-S 1.6 (with VASP's single points, to correct its pressure), 6 runs (97 to 104 atoms): 6,659 to 6,924 s each on 4 vCPUs (AMD EPYC).", "r²SCAN+rVV10 relaxation in VASP, 6 runs (97 to 104 atoms): 244 to 575 s each on 16 vCPUs (AMD EPYC, Intel Xeon).", "r²SCAN response to a field in VASP, 4 runs (97 to 104 atoms): 552 to 1,332 s each on 16 vCPUs (AMD EPYC, Intel Xeon).", "r²SCAN+rVV10 force constants in VASP, 4 runs (97 to 104 atoms): 451 to 988 s each on 16 vCPUs (AMD EPYC, Intel Xeon).", "r²SCAN+rVV10 elastic constants in VASP, 6 runs (97 to 104 atoms): 714 to 1,329 s each on 16 vCPUs (AMD EPYC, Intel Xeon).", "HSE06 levels in VASP, 4 runs (97 to 104 atoms): 93 to 226 s each on 16 vCPUs (Intel Xeon).", "r²SCAN optical spectrum in VASP, 4 runs (97 to 104 atoms): 377 to 817 s each on 16 vCPUs (AMD EPYC, Intel Xeon)."]}